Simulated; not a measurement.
{"formula": "Gd2MoO6", "space_group": "C2/c", "property": "band gap and magnetic moments under pressure", "method": {"name": "r²SCAN, from cells of slightly less and more volume with the shape and atoms relaxed, at 0 K", "program": "dft", "known_error": "In our tests of r²SCAN on nine mostly stiff crystals without moments, the gap's dE/d ln V was on average 1.0 eV from the measured one and its dE/dP 7 meV per GPa, though a soft crystal's error per GPa can be many times that, and those tests say nothing of a magnet's slopes."}, "notes": ["The remaining notes are on the crystal's structure and ground state.", "The gap in r²SCAN is typically 20 to 30% too narrow, by our tests.", "r²SCAN can choose the wrong magnetic order, or give one to a crystal that really has none."], "caution": "The crystal's structure or ground state is in some doubt; see the notes after the results.", "structure": {"cell": {"a": 16.543, "b": 11.182, "c": 5.421, "beta": 108.27}, "sites": [["Gd", "4e", 0, 0.1097, 0.25], ["Gd", "4e", 0, 0.6349, 0.25], ["Gd", "8f", 0.1689, 0.1166, 0.881], ["Mo", "8f", 0.1544, 0.3588, 0.4395], ["O", "8f", 0.073, 0.2367, 0.5862], ["O", "8f", 0.0808, 0.4668, 0.4848], ["O", "8f", 0.092, 0.0175, 0.0795], ["O", "8f", 0.1063, 0.2794, 0.1385], ["O", "8f", 0.2276, 0.2971, 0.7359], ["O", "8f", 0.2337, 0.4469, 0.3618]], "relaxed_in": "r²SCAN", "starting_structure": "a calculated one from the Materials Project"}, "values": {"gap_slope_with_pressure_meV_per_GPa": -24.7, "gap_slope_with_log_volume_eV": 2.9, "least_direct_gap_slope_with_log_volume_eV": 2.92, "log_moment_slope_with_log_volume": 0.02, "hydrostatic_bulk_modulus_GPa": 117}, "ground_state": {"method": "r²SCAN", "program": "dft", "energy_above_hull_meV_per_atom": 0, "band_gap_eV": 2.42, "magnetic_order": "antiferromagnetic", "kind_of_order_is_decided_in_this_method": false}, "notes_on_the_results": {"notes": ["With 2% less and more volume (steps of 0.02 in ln V), and the shape and atoms relaxed, in the same magnetic order, the pressure changes by +2.47 and −2.21 GPa, which is a bulk modulus of 117 GPa. Each 1% of volume changes a by 0.40%, b by 0.36% and c by 0.31%, and the angles too.", "The r²SCAN gap changes by −57 meV when squeezed and by +59 meV when stretched, so dE/d ln V is 2.90 eV and dE/dP is −24.7 meV per GPa.", "The least direct gap changes by −57 meV when squeezed and by +60 meV when stretched, so its dE/d ln V is 2.92 eV and its dE/dP is −24.9 meV per GPa.", "The integral of the spin density's size, which is 1.57 μB per atom, changes by −0.04% when squeezed and by +0.04% when stretched, so d ln m/d ln V is 0.02.", "The remaining notes are on the crystal's structure and ground state.", "The magnetic order is undecided, since the lowest states are too close to rank with confidence."]}, "run_times": {"this_property": ["r²SCAN relaxation in a fixed cell, 7 runs (36 atoms, 105 k-points, spin-polarised): from 4.6 min (4 steps) to 37 min (8 steps) on 16 vCPUs, summing to 2.1 h.", "r²SCAN single point with band energies, 3 runs (36 atoms, 105 k-points, bands at 51 k-points, spin-polarised): 3.6 to 4.9 min each on 16 vCPUs (AMD EPYC), summing to 12 min.", "Together these used 36 vCPU-hours."]}}